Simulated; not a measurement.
{"formula": "IrF3", "space_group": "R-3c", "property": "point defect", "of": {"defect": "interstitial H"}, "method": {"name": "r²SCAN supercell at one k-point, searched from several starting structures in PBEsol, relaxed in VASP, given its energies by single points in our DFT code, corrected for its size, and set against HSE06's band edges", "program": "VASP 6.6.1 for the supercells' structures, with our DFT code for their energies, our DFT code for the band edges and the permittivity, and pydefect 0.10.1 for the correction", "known_error": "Hydrogen's levels were 0.07 eV from measured ones on average in eight semiconductors, though in wide gaps it came out deep where a shallow state is also seen; formation energies were 0.5 eV off for Schottky and Frenkel pairs, nearly all in halides, and a like calculation of neutral oxygen vacancies was 0.8 eV off. All those tests but the oxygen vacancies' had VASP's energies for the supercells, and not our DFT code's. The cells weren't relaxed again in our DFT code, which would usually change the energies only slightly."}, "notes": ["Charges from +1 to −1 were calculated, in a supercell of 64 atoms whose images lie 9.9 Å apart. There, at one mean-value k-point, away from Γ, VASP relaxed eleven defect structures with PBEsol, and then, with r²SCAN, the best at each charge that the defect held. A relaxation stops, often at its first step in the second functional, once it is predicted to gain under 4 meV more in the first or 8 meV in the second, and that gain is counted. One that runs out of steps may have up to 50 meV left. The size correction (after Kumagai and Oba) uses a static permittivity of 5.6 to 6.2 by axis.", "F₂ and H₂ are taken as no richer than at 1000 K and 1 bar, and all else is at 0 K. Steam and hydrogen's other gaseous compounds are counted only as solids at 0 K, so in a crystal that hydrogen reduces easily the true formation energy is higher.", "Only the nearest neighbours are listed, so longer bonds may be left out. In such a compound of Ir, HSE06's gap may be too wide as well as too narrow, and the levels' depths err with it. The edges' error also passes into the formation energies of charged states, and of those with a shallow or localised carrier.", "The remaining notes are on the crystal's structure and ground state.", "In our tests on compounds of Rh, Ir, Pd, Pt or Au with oxygen or a halogen, the gap in r²SCAN was typically 30 to 50% narrower than HSE06's, which may itself be too wide."], "values": {"host_band_gap_eV": 3.23, "stable_charges": [1, -1], "transition_levels": [{"charges": "+1/-1", "above_valence_band_eV": 1.49, "below_conduction_band_eV": 1.74}], "formation_energy_with_fermi_level_at_valence_band_top_eV": {"+1": 1.33, "-1": 4.32}, "formation_energy_with_fermi_level_in_mid_gap_eV": 2.7, "growth_for_these_energies": {"favours_the_defect": "most", "chemical_potentials_from_elements_at_0_K_eV": {"H": -1.25}, "in_equilibrium_with": ["elemental Ir", "solid HF from our own calculations"]}}, "structure": {"cell": {"a": 4.94, "c": 13.723}, "sites": [["Ir", "6b", 0, 0, 0], ["F", "18e", 0.3301, 0, 0.25]], "relaxed_in": "r²SCAN", "starting_structure": "a measured one from the Crystallography Open Database"}, "ground_state": {"method": "r²SCAN", "program": "our DFT code", "energy_above_hull_meV_per_atom": 0, "magnetic_order": "none"}, "notes_on_the_results": {"notes": ["Aligned by the mean electrostatic potential, HSE06's valence-band top lies 1.04 eV below r²SCAN's, and its conduction-band bottom 0.59 eV above r²SCAN's, whose gap is 1.59 eV with the supercell's settings. These values leave out spin–orbit coupling, which narrows the ground state's gap by 0.08 eV. Unless it is said below, a deep level stays put while those edges move, so its depth changes by that edge's shift.", "The formation energies and levels are from single points in our DFT code with r²SCAN, at the same k-point, on the structures that VASP relaxed: the perfect cell's and the defect's at charges of +1, 0 and −1, and also as the trapped hole distorts it. The elements' energies are our DFT code's too, as the chemical potentials are. The structures, the spins, the orbitals that decide which states count and the relaxation that follows a capture are VASP's. So are r²SCAN's own gap and band edges above.", "The level (+1/−1) takes more than one electron at once (negative U), and there the charge 0 lies 0.17 eV higher with its hole self-trapped (and its self-interaction taken out).", "At a charge of +1, it has 2 F at 1.16 Å. At a charge of −1, it has 1 Ir at 1.52 Å and 1 F at 1.53 Å, and one F atom has moved 0.9 Å away from it.", "From H₂ gas at 1000 K and 1 bar, whatever else that would form, H⁺ costs 0.79 eV with the Fermi level at the valence-band top.", "The following capture's numbers are only for information, and aren't settled, since one of its two states is never stable. At a charge of 0 the defect can capture an electron from the conduction-band bottom, which frees 1.91 eV. The atoms then move, by 1.3 amu^½ Å in mass-weighted distance, and give 0.29 eV to phonons, so the emission peaks at 1.62 eV. Of that relaxation, 0.08 eV is the correction for the cell's size, mostly for the ions' polarisation beyond it. The motion and its forces are only those within the cell. By the forces that set off that motion, the phonons' mean energy is 99 meV, and so the Huang–Rhys factor is 2.9. That makes the band 0.40 eV wide at half its height in the cold, and 0.41 eV at 300 K. The two states' parabolas cross 2.3 eV up, which is the classical barrier to capture without light. Any error in HSE06's gap passes into these energies. This capture is at the level (0/−1), 1.32 eV above the valence-band top and 1.91 eV below the conduction-band bottom. That isn't among the levels above, since the state at a charge of 0 misses being stable by 0.17 eV where it comes nearest. In that state the hole traps itself. 75% of its orbital is on one Ir. The Ir's bond to H, of 1.52 Å, lengthens by 0.03 Å, and its 5 bonds to F, of 2.03 to 2.26 Å, shorten by between 0.01 and 0.05 Å.", "With the Fermi level at the valence-band top, the formation energy is 3.00 eV at a charge of 0. By these runs that charge is never stable."]}, "run_times": {"this_property": ["Our DFT code, r²SCAN single point, 6 runs: from 5 s (8 atoms, 100 k-points) to 31 s (65 atoms, 1 k-point, spin-polarised) on 4 vCPUs, summing to 1.8 min.", "Our DFT code, HSE06 single point with band energies (8 atoms, 100 k-points, bands at 1 k-point): 19 s on 16 vCPUs (AMD EPYC).", "Our DFT code, r²SCAN single point with band energies (8 atoms, 6×6×6 k-mesh, bands at 4 k-points): 7 s on 4 vCPUs (AMD EPYC).", "Our DFT code, r²SCAN DFPT Γ-point phonons, permittivity and Born charges with their ground state (8 atoms, 196 k-points, further k-points of its own for the field's response): 24 s on 16 vCPUs (Intel Xeon).", "pydefect, finite-size charge corrections, 17 runs: 2 to 4 s each on 4 vCPUs (AMD EPYC), summing to 51 s.", "Our DFT code, r²SCAN single point with band energies (8 atoms, 6×6×6 k-mesh, bands at 18 k-points): 12 s on 4 vCPUs (Intel Xeon).", "Its runs, timed or not, include those on the perfect crystal, and any on an element, but not those behind its hull of competing phases."]}}